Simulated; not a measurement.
{"formula": "CaFe3(CO3)4", "space_group": "R3", "property": "surface energy and band edges", "of": {"face": "(2 -1 -1 3)", "terminations": ["half a plane of O, with C (out of FeC2) at 0.64 Å, CaO at 0.87 Å and O at 1.07 Å beneath it as cut", "O, with O at 0.22 Å, FeC (out of FeC2) at 0.37 Å, 3 O at 0.77 Å, half a plane of O at 0.98 Å and Fe2C2 at 1.30 Å beneath it as cut"]}, "method": {"name": "r²SCAN+U (U = 2.5 eV on Fe) on a slab", "program": "dft"}, "notes": ["The cut isn't flat, but goes round some atoms.", "The cut breaks 9.9 Fe–O (2.06 to 2.24 Å) and 3.3 Ca–O (2.40 Å) bonds per nm², for the two new faces together.", "The slab's two sides differ, so its energy and stress are their means, and any pair of numbers is in the order of the terminations.", "With a U, the d or f electrons at a face may have several states, and no other was sought.", "The slab is bare and stoichiometric. A learned potential (PET-OMat) chose its cut.", "The remaining notes are on the crystal's structure and ground state.", "In our tests on oxides, the gap in r²SCAN with a U missed measured ones by 0.5 eV on average, and was about as often too wide as too narrow.", "r²SCAN+U can choose the wrong magnetic order, or give one to a crystal that really has none.", "With a U, an order of the d orbitals can distort a crystal far more than it really does."], "caution": "Some of these results are doubtful; see the notes after them.", "structure": {"cell": {"a": 9.598, "c": 7.982}, "sites": [["Ca", "3a", 0, 0, 0], ["Fe", "9b", 0.0066, 0.5422, 0.0175], ["C", "3a", 0, 0, 0.519], ["C", "9b", 0.1264, 0.3337, 0.8533], ["O", "9b", 0.0151, 0.6, 0.5403], ["O", "9b", 0.1288, 0.4531, 0.4991], ["O", "9b", 0.1346, 0.1331, 0.5192], ["O", "9b", 0.1405, 0.4733, 0.8568]], "relaxed_in": "r²SCAN+U (U = 2.5 eV on Fe)", "starting_structure": "a calculated one from the Alexandria database", "slab": {"atoms": 320, "thickness_A": 18.6, "surface_cell": {"a": 12.29, "b": 14.9, "gamma": 84.8}}}, "values": {"mean_surface_energy_J_per_m2": null, "ionisation_energy_eV": null, "electron_affinity_eV": null}, "ground_state": {"method": "r²SCAN+U", "program": "dft", "energy_above_hull_meV_per_atom": 18, "magnetic_order": "antiferromagnetic"}, "notes_on_the_results": {"notes": ["Those differ slightly, which adds to the error of any difference between the runs, and can by itself fail a check.", "As cut, the slab has an electric field inside, from a polar cut or from charge that passes between its sides, and it wasn't relaxed. Another termination of this face needn't have one. Such a field tilts a slab's levels, and makes its energy depend on its thickness. Its electrons may also have filled other orbitals than the crystal's, which can itself give a field. So its figures are unreliable, and none is given as a value.", "The remaining notes are on the crystal's structure and ground state.", "The crystal's relaxation began in space group R32 with 20 atoms in the primitive cell, and didn't keep that symmetry."], "on_the_method": {"known_error": "None applies, since it gives no value."}}, "run_times": {"this_property": ["The learned potential PET-OMat, first guess at the structure, which DFT may not use (40 atoms): 14 s on 4 vCPUs (AMD EPYC).", "The learned potential PET-OMat, screening and relaxations of candidate slabs, 7 runs: from 12 s (at most 96 atoms) to 13 min (at most 200 atoms, 8 faces) on 16 vCPUs, summing to 42 min.", "r²SCAN+U single point, 7 runs (spin-polarised): from 32 s (40 atoms, 45 k-points) to 8.7 min (120 atoms, 12 k-points, cell with vacuum) on 16 vCPUs, summing to 24 min.", "r²SCAN+U single point, 3 runs (320 atoms, 4 k-points, spin-polarised, cell with vacuum): 15 to 22 min each on 32 vCPUs, summing to 56 min.", "r²SCAN+U single point, with its SCF unconverged (120 atoms, 12 k-points, spin-polarised, cell with vacuum): 53 min on 16 vCPUs (AMD EPYC).", "r²SCAN+U single point, with its SCF unconverged, 8 runs (spin-polarised, cell with vacuum): from 60 min (240 atoms, 4 k-points) to 6.0 h (320 atoms, 4 k-points) on 32 vCPUs, summing to 19 h.", "r²SCAN+U single point (120 atoms, 12 k-points, spin-polarised, cell with vacuum): 75 min on 32 vCPUs (Intel Xeon).", "r²SCAN+U single point, out of memory, 4 runs (spin-polarised, cell with vacuum): from 21 s (120 atoms, 54 k-points) to 61 s (320 atoms, 4 k-points) on 32 vCPUs, summing to 2.6 min.", "r²SCAN+U single point with band energies, 2 runs (40 atoms, bands at 1 k-point, spin-polarised): 24 s (24 k-points) and 27 s (12 k-points) on 16 vCPUs (Intel Xeon).", "HSE06 single point with band energies (40 atoms, 12 k-points, bands at 5 k-points, spin-polarised): 2.5 min on 16 vCPUs (AMD EPYC).", "Together these used 707 vCPU-hours.", "These runs were for 10 cuts of its faces together."]}}